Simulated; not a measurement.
{"formula": "Fe4Pd15Pt", "space_group": "P4/mmm", "property": "relaxed structure and formation energy", "method": {"name": "r²SCAN", "program": "dft", "known_error": "On magnetic metals in our tests, it missed measured formation enthalpies by 0.08 eV per atom and volumes by 2% on average. Its competing phases and elements may have used any of our builds. Put on one zero, their energies agreed within 0.13 meV per atom in nine of ten, but about one magnetic run in fifty ended in another state."}, "notes": ["A learned potential took the relaxation's first steps, and DFT finished it. No distortion of lower symmetry was looked for, except any that an order of spins or orbitals brings, so the crystal may be unstable against one.", "The values with spin–orbit coupling rest on a further run, with no atom moved and the spins started along c. All the others leave it out.", "The hull is built from a list of measured and predicted phases of these elements, in the same method. Most of those were relaxed by a learned potential and then loosely by DFT, which in a few left the potential's cell as it was.", "In our tests the cohesive energies of 22 transition metals missed by 0.4 eV per atom on average, and a compound carries its elements' errors in proportion.", "The states at the Fermi level are averaged over about 0.1 eV.", "A label such as Fe1 counts that element's sites, in the structure's order.", "The formation energy is relative to ferromagnetic bcc Fe, fcc Pd (ferromagnetic in r²SCAN, unlike the real metal; the moments lower that metal by about 10 meV per Pd atom) and fcc Pt.", "Our list of phases has no other structure of this formula, so none was compared.", "r²SCAN puts the magnetic metals Cr, Fe and Co too low in energy beside many of their compounds, so one that has been made can seem unstable, most of all where that element is among its competing phases. In our tests, the formation energies of CoSb, Co₂P, Zr₂Co, HfCo₂, FeGe, FeSi and Cr₃Si lay about 0.1 to 0.2 eV per atom above measured ones, but those of Pt's alloys with Cr or Fe (CrPt₃, FePt, FePt₃ and Fe₃Pt) lay about as far below.", "r²SCAN can give a metal moments that are too large, or that the real one lacks, and can choose the wrong order."], "structure": {"cell": {"a": 3.874, "c": 19.334}, "sites": [["Fe", "2g", 0, 0, 0.2], ["Fe", "2g", 0, 0, 0.4004], ["Pd", "1c", 0.5, 0.5, 0], ["Pd", "2e", 0, 0.5, 0.5], ["Pd", "2h", 0.5, 0.5, 0.2029], ["Pd", "2h", 0.5, 0.5, 0.4007], ["Pd", "4i", 0, 0.5, 0.1048], ["Pd", "4i", 0, 0.5, 0.3017], ["Pt", "1a", 0, 0, 0]], "relaxed_in": "r²SCAN", "before_relaxation": {"source": "a calculated one from the Alexandria database", "space_group": "P4/mmm", "cell": {"a": 3.915, "c": 19.407}, "sites": [["Fe", "2g", 0, 0, 0.2008], ["Fe", "2g", 0, 0, 0.4], ["Pd", "1c", 0.5, 0.5, 0], ["Pd", "2e", 0, 0.5, 0.5], ["Pd", "2h", 0.5, 0.5, 0.2031], ["Pd", "2h", 0.5, 0.5, 0.4008], ["Pd", "4i", 0, 0.5, 0.1048], ["Pd", "4i", 0, 0.5, 0.3019], ["Pt", "1a", 0, 0, 0]]}}, "values": {"formation_energy_eV_per_atom": -0.136, "energy_above_hull_meV_per_atom": 21, "cohesive_energy_eV_per_atom": 4.43, "band_gap_eV": 0.0, "states_at_fermi_level_per_eV_per_atom": 0.67, "unenhanced_sommerfeld_coefficient_mJ_per_K2_per_mol_of_atoms": 1.57, "density_g_per_cm3": 11.53, "volume_Å3_per_atom": 14.51, "magnetic_order": "ferromagnetic", "kind_of_order_is_decided_in_this_method": true, "net_moment_μB_per_formula_unit": 18.87, "formation_energy_with_spin_orbit_eV_per_atom": -0.134, "band_gap_with_spin_orbit_eV": 0.0, "states_at_fermi_level_with_spin_orbit_per_eV_per_atom": 0.67, "dimensions_of_bonding": 3, "is_polar": false, "nearest_neighbours_Å": {"Fe–Pd": 2.67, "Pd–Pd": 2.71, "Pd–Pt": 2.74}, "neighbours": {"Fe1 and Fe2": "12 Pd at 2.67 to 2.76 Å [cuboctahedron]", "Pd1": "4 Pt at 2.74 Å and 8 Pd at 2.80 Å [cuboctahedron]", "Pd2, Pd3, Pd4 and Pd6": "8 Pd at 2.71 to 2.74 Å and 4 Fe at 2.72 to 2.76 Å [cuboctahedron]", "Pd5": "2 Fe at 2.67 Å, 8 Pd (2 at 2.71, 4 at 2.74 and 2 at 2.80 Å) and 2 Pt at 2.80 Å [cuboctahedron]", "Pt": "12 Pd (4 at 2.74 and 8 at 2.80 Å) [cuboctahedron]"}, "shortest_distances_of_other_pairs_Å": {"Fe–Fe": 3.85, "Fe–Pt": 3.87, "Pt–Pt": 3.87}, "lowest_mixture_of_other_formulas": [{"formula": "FePd5", "space_group": "Cmmm", "share_of_atoms": 0.45, "formation_energy_eV_per_atom": -0.135, "structure_is_from": "Alexandria"}, {"formula": "Fe2Pd7", "space_group": "Fmmm", "share_of_atoms": 0.45, "formation_energy_eV_per_atom": -0.157, "structure_is_by_analogy": true}, {"formula": "FePdPt2", "space_group": "P4/mmm", "share_of_atoms": 0.1, "formation_energy_eV_per_atom": -0.261, "structure_is_by_analogy": true}], "energy_above_that_mixture_meV_per_atom": 21}, "run_times": {"relaxation_and_ground_state": ["The learned potential PET-OMat, first guess at the structure, which DFT may not use (20 atoms): 10 s on 4 vCPUs (AMD EPYC).", "r²SCAN single point, 2 runs (20 atoms): 38 s (144 k-points, light settings) and 39 s (36 k-points, spin-polarised) on 4 vCPUs (Intel Xeon).", "r²SCAN single point, 32 runs (spin-polarised): from 14 s (20 atoms, 144 k-points, light settings) to 3.4 min (80 atoms, 64 k-points, light settings) on 16 vCPUs, summing to 29 min.", "r²SCAN relaxation (20 atoms, 128 k-points, spin-polarised, 5 steps): 33 s on 16 vCPUs (Intel Xeon).", "r²SCAN single point (20 atoms, 144 k-points, spin-polarised, light settings): 35 s on 16 vCPUs (AMD EPYC).", "r²SCAN single point with band energies (20 atoms, 784 k-points, bands at 111 k-points, spin-polarised): 2.2 min on 16 vCPUs (Intel Xeon).", "r²SCAN single point with density of states (20 atoms, 98 k-points, 784-point k-mesh for the density of states, spin-polarised): 47 s on 16 vCPUs (Intel Xeon).", "r²SCAN+SOC single point with density of states (20 atoms, 98 k-points, 784-point k-mesh for the density of states): 3.2 min on 16 vCPUs (Intel Xeon).", "Together these used 9.9 vCPU-hours."]}}